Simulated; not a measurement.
{"fragment": "CH3CH2OH", "formula": "C2H6O", "covered_by": "F*, 12 in the cell, or 10.7 a nm²", "face": "Mo(110)", "about": "Part of a network of reactions for the thermal atomic layer deposition of Mo on itself. The slab was cut from the crystal at rev-vdW-DF2's lattice (a = 3.149 Å), and is 6.7 Å thick, with its lowest 50% of atoms held. In rev-vdW-DF2's tests of this slab with Cl, CO and an adatom, a finer k-mesh than the energies' moved an energy of adsorption by up to 0.03 eV (1.5%), a wider cell (where the site was the same) by 0.02 eV (0.8%), and more held layers by 0.02 eV (0.9%), where the percentages are of those energies' mean size. ", "method": "Plane-wave PAW DFT in our DFT code. rev-vdW-DF2 made the structures and vibrations, from starts that learned potentials proposed, and r²SCAN+rVV10, optB88-vdW and RPBE are single points on those structures. optB88-vdW is close kin to rev-vdW-DF2, so their agreement shows little. RPBE has no dispersion, so it binds large fragments too weakly, to the slab and to each other. A star marks what is adsorbed. Energies are electronic, with no zero-point energy unless they say so. PET-MAD ran with D3 dispersion. The slab is Mo64, with its lowest 32 atoms held, in a cell of 1.12 nm² by 25 Å, with a dipole correction. Its k-mesh is 2×2 shifted for structures and 3×3 for energies, which are extrapolated from a Gaussian smearing of 0.2 eV. Each energy had a search for lower electronic states. rev-vdW-DF2's also tested for a magnet, and the other methods have spin only where it found one. In a bond or a structure the slab's atoms are marked (s) and the layer's (l), and z is from the slab's highest atom under the layer alone. Atoms count as bonded within 1.22 times the sum of their covalent radii plus 0.1 Å, and hollows of different stacking aren't told apart. Wavenumbers are with the slab held still, so by the reduced mass the stretch of a bond to one of its atoms is too low, by up to about half where that atom is much the lighter. The layer is held still too, so the stretch of a heavy atom's bond to one of its light atoms can be several times too low. The layer's copies are spectators, and whatever the equation names is added to them. Every structure has that same count, which stay whole on the slab but are arranged anew, and its energy is taken against the layer alone, as its own search arranged it, which needn't be the lowest way. What is added can squeeze the spectators into the rest of a small cell, which can cost more than on a wide face at this coverage. Only a metal atom that is added, bare or in a complex, may bond to spectators, and not if one of its ligands is their like. Any other bond to one counts as another species, and so as another step. Whether such a layer would form, or last at a process's temperature, isn't tested here.", "the_layer_alone_in_rev-vdW-DF2": {"copies_by_their_bonds": {"F to 3 Mo": 8, "F to 2 Mo": 4}}, "known_errors": ["Against 9 binding energies of H, O and small molecules on Ru, Rh and Ir, derived from measurements, the mean absolute error was 0.33 eV (29% of the mean size) in rev-vdW-DF2, 0.49 (43%) in r²SCAN+rVV10, 0.33 (29%) in optB88-vdW and 0.29 (25%) in RPBE. In rev-vdW-DF2, all of them were too strong. RPBE's error is mostly that of NH₃ and two alkanes, which it binds too weakly or not at all. In rev-vdW-DF2, 7 differences between them of over 0.2 eV (0.61 on average) were 25% off, and 100% had the right sign. So rev-vdW-DF2 missed our pass mark (0.2 eV and 25%, with differences under 50% off and 85% right in sign). Trends between faces are barely tested. No measured case had a halogen, a precursor or a large ligand, or was on Mo or a compound.", "That check is of clean faces. Among spectators only two values were checked, water's binding among O on Ru and CO's barrier to burning among O on Rh (with 0.44 of a layer, against the measured 0.5), and the mean absolute error was 0.18 eV (20% of the mean size) in rev-vdW-DF2, 0.33 (37%) in r²SCAN+rVV10, 0.18 (21%) in optB88-vdW and 0.27 (30%) in RPBE. These are too few for a pass.", "A lower arrangement may exist. A fragment that is no step's reactant has seldom had such a start.", "Of 161 random states and tops on covered faces, a search twice as long from another seed found one lower by over 0.1 eV for 29 (18%), by 1.12 eV at most, and only a higher one for 25. It found one for 1 of the 2 that had none.", "In 14 random cases with no spin in the narrower cells, VASP's r²SCAN+rVV10 gave the saddles' heights over their two ends within 0.008 eV of this program's on average (1.0% of their mean size), and 0.04 eV at worst."], "search": "The learned potential PET-MAD relaxed 72 starts, and then 32 changes to the lowest. Another learned potential relaxed the lowest again. DFT relaxed 4 of the proposed structures.", "reaction": "CH3CH2OH(g) → CH3CH2OH*", "its_energy_eV": {"covered": {"rev-vdW-DF2": -1.27, "r²SCAN+rVV10": -1.3, "optB88-vdW": -1.37, "RPBE": -0.46, "range": "0.91 eV, 83% of their mean size (0.10 eV without RPBE)", "signs": "agree"}, "clean": {"rev-vdW-DF2": -0.92, "r²SCAN+rVV10": -1.08, "optB88-vdW": -0.96, "RPBE": -0.14}}, "rise_from_the_clean_face_eV": {"rev-vdW-DF2": -0.34, "r²SCAN+rVV10": -0.23, "optB88-vdW": -0.41, "RPBE": -0.32, "range": "0.18 eV, 55% of their mean size (0.18 eV without RPBE)", "signs": "agree"}, "in_rev-vdW-DF2": {"bonded": "O to 2 Mo", "bonded_on_the_clean_face": "O to 2 Mo", "bonds_to_the_slab_Å": {"O8–Mo(s)": [2.29, 2.39]}, "own_bonds_Å": {"C1–H2": 1.1, "C1–H3": 1.1, "C1–H4": 1.1, "C1–C5": 1.51, "C5–H6": 1.1, "C5–H7": 1.1, "C5–O8": 1.49, "O8–H9": 1.0}, "bader_charge_e": 0.12, "bader_charges_e": {"C1": 0.03, "H2": 0.03, "H3": 0.05, "H4": 0.01, "C5": 0.38, "H6": 0.06, "H7": 0.05, "O8": -1.11, "H9": 0.62}, "work_function_eV": {"the_layer_alone": 5.59, "with_it": 4.86}, "wavenumbers_cm-1": "53 78 123 170 203 233 321 469 717 792 804 972 1071 1118 1252 1327 1367 1373 1438 1443 1460 2952 2982 3014 3045 3063 3229", "to_the_nearest_spectators_Å": ["H9–F(l) 1.68", "H6–F(l) 2.34", "H9–F(l) 2.36"], "structure_Å": "C1 0.00 0.00 4.09; H2 0.16 -0.58 5.02; H3 -0.96 -0.31 3.65; H4 -0.05 1.06 4.37; C5 1.14 -0.27 3.15; H6 1.18 -1.31 2.82; H7 2.12 0.02 3.55; O8 0.97 0.52 1.90; H9 0.78 1.47 2.15; Mo(s) -0.34 0.33 -0.10; Mo(s) 2.33 0.28 0.07; F(l) 0.07 2.91 1.67; F(l) 1.71 -3.07 1.37; F(l) 2.70 2.67 1.48"}, "run_times": ["a search for a fragment's layers with the learned potential PET-MAD (90 atoms): 5,253 s on 16 vCPUs (AMD EPYC).", "anneals by molecular dynamics, and relaxations with a learned potential, and not DFT (76 atoms): 202 s on one shared H100.", "relaxations with a learned potential, and not DFT, 2 runs (76 to 85 atoms): 2 s each on one shared H100.", "rev-vdW-DF2 relaxation of a slab in our DFT code, 9 runs (76 to 85 atoms): 44 to 739 s each on 16 vCPUs (AMD EPYC, Intel Xeon).", "rev-vdW-DF2 single point on a slab in our DFT code, with a search for lower electronic states, 4 runs (76 to 85 atoms): 30 to 690 s each on 16 vCPUs (AMD EPYC, Intel Xeon).", "a search for a fragment's poses with the learned potential PET-MAD (73 atoms): 307 s on 16 vCPUs (AMD EPYC).", "a search for a fragment's poses among spectators with the learned potential PET-MAD (85 atoms): 316 s on 16 vCPUs (AMD EPYC).", "r²SCAN+rVV10 single point on a slab in our DFT code, with a search for lower electronic states, 2 runs (76 to 85 atoms): 131 to 220 s each on 16 vCPUs (AMD EPYC).", "optB88-vdW single point on a slab in our DFT code, with a search for lower electronic states, 2 runs (76 to 85 atoms): 52 to 80 s each on 16 vCPUs (AMD EPYC).", "RPBE single point on a slab in our DFT code, with a search for lower electronic states, 2 runs (76 to 85 atoms): 64 to 164 s each on 16 vCPUs (AMD EPYC, Intel Xeon).", "rev-vdW-DF2 force constants of an adsorbate by finite differences in our DFT code, 2 runs (85 atoms): 1,162 to 2,152 s each on 16 vCPUs (Intel Xeon)."]}